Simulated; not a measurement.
{"series": "A molecule breaks one of a surface atom's bonds (the proton's relay: none; the surface: 4H-SiC(0001), with one OH on each top Si atom; the site: 1; the bond: to OH; the atom's end groups: (OH); the atom's bonds to the solid: 3)", "what_changes": "the etchant", "about": "These values are gathered from the members' own records, and the series may have further members that aren't given here. A pair of members is compared in the methods that have both. The methods disagree on it if two put it in opposite orders, each by more than any stated margin, and it's otherwise too close to tell if one is within that margin. Signs are counted likewise. A percentage is null where the mean size is within the margin. Agreement between methods doesn't show that they're right.", "quantities": [{"quantity": "the barrier from the lowest earlier minimum on the surface to the saddle, in eV", "methods_and_checks": ["Plane-wave PAW DFT on slabs in VASP 6.6.1, with no zero-point terms. A learned potential proposed the structures, r²SCAN+rVV10 converged them, and any other method is a single point on those. Where 17 saddles from the same search were set against experiments, mostly for small molecules on silicon and metals, r²SCAN+rVV10's energy from the gas was off by 0.38 eV on average (70% of their mean size), and too low in 16. Against seven measured activation energies of eliminations from silanes, halodisilanes and germanes in the gas, r²SCAN+rVV10 with zero-point terms was off by 0.18 eV on average (8%), and missed our mark on the changes between like reactions (0.28 eV off, or about 100% of their mean size). On those molecules ωB97M-V (7%) and CCSD(T) (5%) met our marks. The highest step of one atom's removal didn't predict the measured activation energies of eight whole etches of Si and SiO₂, and missed our mark. Three of those, all by halogens or their atoms, had a stage for which no path to a stable product was found, and the other five were off by 0.8 eV on average (about 80%). These checks, and any counts of repeated searches, are from calculations in our DFT code, another code. The quickest 26 of 28 steps that were searched afresh in both codes had the same sort of outcome, though in one a search found only a part of the path. Their r²SCAN+rVV10 barriers and other energies differed by a mean 0.018 eV (under 2%), and by at most 0.05 eV but for two reaction energies (0.13 and 0.28 eV), whose searches probably found different products. The other 2 weren't compared. RPBE has no dispersion term, so can put a state that dispersion binds, as it does a large adsorbed molecule, far too high. The methods' agreement is therefore also counted without it. A value “on a cluster” is a hybrid's on the slab, corrected to the named method on a cluster that is cut from it, and so isn't independent of that hybrid's."], "members": [{"member": "HBr", "note": "Only a later part of the step has a saddle."}, {"member": "HCl", "note": "Its own record lists a doubt. Its saddle is very loose, or another motion's.", "r²SCAN+rVV10": 2.65, "HSE06-D3(BJ)": 2.67, "rev-vdW-DF2": 2.49, "RPBE": 2.36, "ωB97M-V on a cluster": 2.74}, {"member": "HF", "note": "Its own record lists a doubt.", "r²SCAN+rVV10": 1.57, "CCSD(T) on a cluster": 1.69, "HSE06-D3(BJ)": 1.68, "rev-vdW-DF2": 1.52, "RPBE": 1.98, "ωB97M-V on a cluster": 1.58}], "agreement": {"margin": 0.03, "all methods but RPBE and ωB97M-V on a cluster and CCSD(T) on a cluster": {"on_each_member's_sign": {"agree": 2, "disagree": 0}, "on_each_pair's_order": {"agree": 1, "disagree": 0}}, "all methods": {"on_each_member's_sign": {"agree": 2, "disagree": 0}, "on_each_pair's_order": {"agree": 1, "disagree": 0}}, "HSE06-D3(BJ) against r²SCAN+rVV10": {"on_each_member's_sign": {"agree": 2, "disagree": 0}, "on_each_pair's_order": {"agree": 1, "disagree": 0}, "mean_difference": 0.065, "mean_absolute_difference_as_percent_of_the_mean_size": 3.1, "mean_absolute_difference_in_changes_between_members_as_percent_of_their_mean_size": 8.3}, "rev-vdW-DF2 against r²SCAN+rVV10": {"on_each_member's_sign": {"agree": 2, "disagree": 0}, "on_each_pair's_order": {"agree": 1, "disagree": 0}, "mean_difference": -0.105, "mean_absolute_difference_as_percent_of_the_mean_size": 5.0, "mean_absolute_difference_in_changes_between_members_as_percent_of_their_mean_size": 10.2}, "RPBE against r²SCAN+rVV10": {"on_each_member's_sign": {"agree": 2, "disagree": 0}, "on_each_pair's_order": {"agree": 1, "disagree": 0}, "mean_difference": 0.06, "mean_absolute_difference_as_percent_of_the_mean_size": 16.6, "mean_absolute_difference_in_changes_between_members_as_percent_of_their_mean_size": 64.8}, "ωB97M-V on a cluster against r²SCAN+rVV10": {"on_each_member's_sign": {"agree": 2, "disagree": 0}, "on_each_pair's_order": {"agree": 1, "disagree": 0}, "mean_difference": 0.05, "mean_absolute_difference_as_percent_of_the_mean_size": 2.4, "mean_absolute_difference_in_changes_between_members_as_percent_of_their_mean_size": 7.4}}}, {"quantity": "the largest rise on the whole way from the reactants to the products, any desorption included, in eV", "methods_and_checks": ["Plane-wave PAW DFT on slabs in VASP 6.6.1, with no zero-point terms. A learned potential proposed the structures, r²SCAN+rVV10 converged them, and any other method is a single point on those. Where 17 saddles from the same search were set against experiments, mostly for small molecules on silicon and metals, r²SCAN+rVV10's energy from the gas was off by 0.38 eV on average (70% of their mean size), and too low in 16. Against seven measured activation energies of eliminations from silanes, halodisilanes and germanes in the gas, r²SCAN+rVV10 with zero-point terms was off by 0.18 eV on average (8%), and missed our mark on the changes between like reactions (0.28 eV off, or about 100% of their mean size). On those molecules ωB97M-V (7%) and CCSD(T) (5%) met our marks. The highest step of one atom's removal didn't predict the measured activation energies of eight whole etches of Si and SiO₂, and missed our mark. Three of those, all by halogens or their atoms, had a stage for which no path to a stable product was found, and the other five were off by 0.8 eV on average (about 80%). These checks, and any counts of repeated searches, are from calculations in our DFT code, another code. The quickest 26 of 28 steps that were searched afresh in both codes had the same sort of outcome, though in one a search found only a part of the path. Their r²SCAN+rVV10 barriers and other energies differed by a mean 0.018 eV (under 2%), and by at most 0.05 eV but for two reaction energies (0.13 and 0.28 eV), whose searches probably found different products. The other 2 weren't compared. RPBE has no dispersion term, so can put a state that dispersion binds, as it does a large adsorbed molecule, far too high. The methods' agreement is therefore also counted without it. A value “on a cluster” is a hybrid's on the slab, corrected to the named method on a cluster that is cut from it, and so isn't independent of that hybrid's."], "members": [{"member": "HBr", "note": "Only a later part of the step has a saddle."}, {"member": "HCl", "note": "Its own record lists a doubt. Its saddle is very loose, or another motion's.", "r²SCAN+rVV10": 2.65, "HSE06-D3(BJ)": 2.67, "rev-vdW-DF2": 2.49, "RPBE": 2.36, "ωB97M-V on a cluster": 2.74}, {"member": "HF", "note": "Its own record lists a doubt.", "r²SCAN+rVV10": 1.57, "CCSD(T) on a cluster": 1.69, "HSE06-D3(BJ)": 1.68, "rev-vdW-DF2": 1.52, "RPBE": 1.98, "ωB97M-V on a cluster": 1.58}], "agreement": {"margin": 0.03, "all methods but RPBE and ωB97M-V on a cluster and CCSD(T) on a cluster": {"on_each_member's_sign": {"agree": 2, "disagree": 0}, "on_each_pair's_order": {"agree": 1, "disagree": 0}}, "all methods": {"on_each_member's_sign": {"agree": 2, "disagree": 0}, "on_each_pair's_order": {"agree": 1, "disagree": 0}}, "HSE06-D3(BJ) against r²SCAN+rVV10": {"on_each_member's_sign": {"agree": 2, "disagree": 0}, "on_each_pair's_order": {"agree": 1, "disagree": 0}, "mean_difference": 0.065, "mean_absolute_difference_as_percent_of_the_mean_size": 3.1, "mean_absolute_difference_in_changes_between_members_as_percent_of_their_mean_size": 8.3}, "rev-vdW-DF2 against r²SCAN+rVV10": {"on_each_member's_sign": {"agree": 2, "disagree": 0}, "on_each_pair's_order": {"agree": 1, "disagree": 0}, "mean_difference": -0.105, "mean_absolute_difference_as_percent_of_the_mean_size": 5.0, "mean_absolute_difference_in_changes_between_members_as_percent_of_their_mean_size": 10.2}, "RPBE against r²SCAN+rVV10": {"on_each_member's_sign": {"agree": 2, "disagree": 0}, "on_each_pair's_order": {"agree": 1, "disagree": 0}, "mean_difference": 0.06, "mean_absolute_difference_as_percent_of_the_mean_size": 16.6, "mean_absolute_difference_in_changes_between_members_as_percent_of_their_mean_size": 64.8}, "ωB97M-V on a cluster against r²SCAN+rVV10": {"on_each_member's_sign": {"agree": 2, "disagree": 0}, "on_each_pair's_order": {"agree": 1, "disagree": 0}, "mean_difference": 0.05, "mean_absolute_difference_as_percent_of_the_mean_size": 2.4, "mean_absolute_difference_in_changes_between_members_as_percent_of_their_mean_size": 7.4}}}, {"quantity": "the saddle's energy from the gas, in eV", "methods_and_checks": ["Plane-wave PAW DFT on slabs in VASP 6.6.1, with no zero-point terms. A learned potential proposed the structures, r²SCAN+rVV10 converged them, and any other method is a single point on those. Where 17 saddles from the same search were set against experiments, mostly for small molecules on silicon and metals, r²SCAN+rVV10's energy from the gas was off by 0.38 eV on average (70% of their mean size), and too low in 16. Against seven measured activation energies of eliminations from silanes, halodisilanes and germanes in the gas, r²SCAN+rVV10 with zero-point terms was off by 0.18 eV on average (8%), and missed our mark on the changes between like reactions (0.28 eV off, or about 100% of their mean size). On those molecules ωB97M-V (7%) and CCSD(T) (5%) met our marks. The highest step of one atom's removal didn't predict the measured activation energies of eight whole etches of Si and SiO₂, and missed our mark. Three of those, all by halogens or their atoms, had a stage for which no path to a stable product was found, and the other five were off by 0.8 eV on average (about 80%). These checks, and any counts of repeated searches, are from calculations in our DFT code, another code. The quickest 26 of 28 steps that were searched afresh in both codes had the same sort of outcome, though in one a search found only a part of the path. Their r²SCAN+rVV10 barriers and other energies differed by a mean 0.018 eV (under 2%), and by at most 0.05 eV but for two reaction energies (0.13 and 0.28 eV), whose searches probably found different products. The other 2 weren't compared. RPBE has no dispersion term, so can put a state that dispersion binds, as it does a large adsorbed molecule, far too high. The methods' agreement is therefore also counted without it. A value “on a cluster” is a hybrid's on the slab, corrected to the named method on a cluster that is cut from it, and so isn't independent of that hybrid's."], "members": [{"member": "HBr", "note": "Only a later part of the step has a saddle."}, {"member": "HCl", "note": "Its own record lists a doubt. Its saddle is very loose, or another motion's.", "r²SCAN+rVV10": 2.31, "HSE06-D3(BJ)": 2.34, "rev-vdW-DF2": 2.19, "RPBE": 2.37, "ωB97M-V on a cluster": 2.47}, {"member": "HF", "note": "Its own record lists a doubt.", "r²SCAN+rVV10": 1.03, "CCSD(T) on a cluster": 1.28, "HSE06-D3(BJ)": 1.2, "rev-vdW-DF2": 1.02, "RPBE": 1.79, "ωB97M-V on a cluster": 1.14}], "agreement": {"margin": 0.03, "all methods but RPBE and ωB97M-V on a cluster and CCSD(T) on a cluster": {"on_each_member's_sign": {"agree": 2, "disagree": 0}, "on_each_pair's_order": {"agree": 1, "disagree": 0}}, "all methods": {"on_each_member's_sign": {"agree": 2, "disagree": 0}, "on_each_pair's_order": {"agree": 1, "disagree": 0}}, "HSE06-D3(BJ) against r²SCAN+rVV10": {"on_each_member's_sign": {"agree": 2, "disagree": 0}, "on_each_pair's_order": {"agree": 1, "disagree": 0}, "mean_difference": 0.1, "mean_absolute_difference_as_percent_of_the_mean_size": 6.0, "mean_absolute_difference_in_changes_between_members_as_percent_of_their_mean_size": 10.9}, "rev-vdW-DF2 against r²SCAN+rVV10": {"on_each_member's_sign": {"agree": 2, "disagree": 0}, "on_each_pair's_order": {"agree": 1, "disagree": 0}, "mean_difference": -0.065, "mean_absolute_difference_as_percent_of_the_mean_size": 3.9, "mean_absolute_difference_in_changes_between_members_as_percent_of_their_mean_size": 8.6}, "RPBE against r²SCAN+rVV10": {"on_each_member's_sign": {"agree": 2, "disagree": 0}, "on_each_pair's_order": {"agree": 1, "disagree": 0}, "mean_difference": 0.41, "mean_absolute_difference_as_percent_of_the_mean_size": 24.6, "mean_absolute_difference_in_changes_between_members_as_percent_of_their_mean_size": 54.7}, "ωB97M-V on a cluster against r²SCAN+rVV10": {"on_each_member's_sign": {"agree": 2, "disagree": 0}, "on_each_pair's_order": {"agree": 1, "disagree": 0}, "mean_difference": 0.135, "mean_absolute_difference_as_percent_of_the_mean_size": 8.1, "mean_absolute_difference_in_changes_between_members_as_percent_of_their_mean_size": 3.9}}}, {"quantity": "the adsorption energy, in eV", "methods_and_checks": ["Plane-wave PAW DFT on slabs in VASP 6.6.1, with no zero-point terms. A learned potential proposed the structures, r²SCAN+rVV10 converged them, and any other method is a single point on those. Where 17 saddles from the same search were set against experiments, mostly for small molecules on silicon and metals, r²SCAN+rVV10's energy from the gas was off by 0.38 eV on average (70% of their mean size), and too low in 16. Against seven measured activation energies of eliminations from silanes, halodisilanes and germanes in the gas, r²SCAN+rVV10 with zero-point terms was off by 0.18 eV on average (8%), and missed our mark on the changes between like reactions (0.28 eV off, or about 100% of their mean size). On those molecules ωB97M-V (7%) and CCSD(T) (5%) met our marks. The highest step of one atom's removal didn't predict the measured activation energies of eight whole etches of Si and SiO₂, and missed our mark. Three of those, all by halogens or their atoms, had a stage for which no path to a stable product was found, and the other five were off by 0.8 eV on average (about 80%). These checks, and any counts of repeated searches, are from calculations in our DFT code, another code. The quickest 26 of 28 steps that were searched afresh in both codes had the same sort of outcome, though in one a search found only a part of the path. Their r²SCAN+rVV10 barriers and other energies differed by a mean 0.018 eV (under 2%), and by at most 0.05 eV but for two reaction energies (0.13 and 0.28 eV), whose searches probably found different products. The other 2 weren't compared. RPBE has no dispersion term, so can put a state that dispersion binds, as it does a large adsorbed molecule, far too high. The methods' agreement is therefore also counted without it. A value “on a cluster” is a hybrid's on the slab, corrected to the named method on a cluster that is cut from it, and so isn't independent of that hybrid's."], "members": [{"member": "HBr", "note": "Its own record lists a doubt. Its path starts with one bond already parted, for which no saddle was located.", "r²SCAN+rVV10": -0.32, "HSE06-D3(BJ)": -0.33, "rev-vdW-DF2": -0.28, "RPBE": 0.05, "ωB97M-V on a cluster": -0.27}, {"member": "HCl", "note": "Its own record lists a doubt.", "r²SCAN+rVV10": -0.34, "HSE06-D3(BJ)": -0.33, "rev-vdW-DF2": -0.3, "RPBE": 0.01, "ωB97M-V on a cluster": -0.27}, {"member": "HF", "note": "Its own record lists a doubt.", "r²SCAN+rVV10": -0.54, "CCSD(T) on a cluster": -0.41, "HSE06-D3(BJ)": -0.48, "rev-vdW-DF2": -0.5, "RPBE": -0.18, "ωB97M-V on a cluster": -0.44}], "agreement": {"margin": 0.03, "all methods but RPBE and ωB97M-V on a cluster and CCSD(T) on a cluster": {"on_each_member's_sign": {"agree": 3, "disagree": 0}, "on_each_pair's_order": {"agree": 2, "disagree": 0, "too_close_to_tell": 1}}, "all methods": {"on_each_member's_sign": {"agree": 1, "disagree": 1, "too_close_to_tell": 1}, "on_each_pair's_order": {"agree": 2, "disagree": 0, "too_close_to_tell": 1}}, "HSE06-D3(BJ) against r²SCAN+rVV10": {"on_each_member's_sign": {"agree": 3, "disagree": 0}, "on_each_pair's_order": {"agree": 2, "disagree": 0, "too_close_to_tell": 1}, "mean_difference": 0.02, "mean_absolute_difference_as_percent_of_the_mean_size": 6.7, "mean_absolute_difference_in_changes_between_members_as_percent_of_their_mean_size": 31.8}, "rev-vdW-DF2 against r²SCAN+rVV10": {"on_each_member's_sign": {"agree": 3, "disagree": 0}, "on_each_pair's_order": {"agree": 2, "disagree": 0, "too_close_to_tell": 1}, "mean_difference": 0.04, "mean_absolute_difference_as_percent_of_the_mean_size": 10.0, "mean_absolute_difference_in_changes_between_members_as_percent_of_their_mean_size": 0.0}, "RPBE against r²SCAN+rVV10": {"on_each_member's_sign": {"agree": 1, "disagree": 1, "too_close_to_tell": 1}, "on_each_pair's_order": {"agree": 2, "disagree": 0, "too_close_to_tell": 1}, "mean_difference": 0.36, "mean_absolute_difference_as_percent_of_the_mean_size": 90.0, "mean_absolute_difference_in_changes_between_members_as_percent_of_their_mean_size": 9.1}, "ωB97M-V on a cluster against r²SCAN+rVV10": {"on_each_member's_sign": {"agree": 3, "disagree": 0}, "on_each_pair's_order": {"agree": 2, "disagree": 0, "too_close_to_tell": 1}, "mean_difference": 0.0733, "mean_absolute_difference_as_percent_of_the_mean_size": 18.3, "mean_absolute_difference_in_changes_between_members_as_percent_of_their_mean_size": 22.7}}}, {"quantity": "the reaction energy, in eV", "methods_and_checks": ["Plane-wave PAW DFT on slabs in VASP 6.6.1, with no zero-point terms. A learned potential proposed the structures, r²SCAN+rVV10 converged them, and any other method is a single point on those. Where 17 saddles from the same search were set against experiments, mostly for small molecules on silicon and metals, r²SCAN+rVV10's energy from the gas was off by 0.38 eV on average (70% of their mean size), and too low in 16. Against seven measured activation energies of eliminations from silanes, halodisilanes and germanes in the gas, r²SCAN+rVV10 with zero-point terms was off by 0.18 eV on average (8%), and missed our mark on the changes between like reactions (0.28 eV off, or about 100% of their mean size). On those molecules ωB97M-V (7%) and CCSD(T) (5%) met our marks. The highest step of one atom's removal didn't predict the measured activation energies of eight whole etches of Si and SiO₂, and missed our mark. Three of those, all by halogens or their atoms, had a stage for which no path to a stable product was found, and the other five were off by 0.8 eV on average (about 80%). These checks, and any counts of repeated searches, are from calculations in our DFT code, another code. The quickest 26 of 28 steps that were searched afresh in both codes had the same sort of outcome, though in one a search found only a part of the path. Their r²SCAN+rVV10 barriers and other energies differed by a mean 0.018 eV (under 2%), and by at most 0.05 eV but for two reaction energies (0.13 and 0.28 eV), whose searches probably found different products. The other 2 weren't compared. RPBE has no dispersion term, so can put a state that dispersion binds, as it does a large adsorbed molecule, far too high. The methods' agreement is therefore also counted without it. A value “on a cluster” is a hybrid's on the slab, corrected to the named method on a cluster that is cut from it, and so isn't independent of that hybrid's."], "members": [{"member": "HBr", "note": "Its own record lists a doubt.", "r²SCAN+rVV10": 0.52, "HSE06-D3(BJ)": 0.32, "rev-vdW-DF2": 0.45, "RPBE": 0.67, "ωB97M-V on a cluster": 0.44}, {"member": "HCl", "note": "Its own record lists a doubt.", "r²SCAN+rVV10": 0.41, "HSE06-D3(BJ)": 0.3, "rev-vdW-DF2": 0.37, "RPBE": 0.51, "ωB97M-V on a cluster": 0.38}, {"member": "HF", "note": "Its own record lists a doubt.", "r²SCAN+rVV10": -0.16, "CCSD(T) on a cluster": -0.11, "HSE06-D3(BJ)": -0.1, "rev-vdW-DF2": -0.12, "RPBE": -0.29, "ωB97M-V on a cluster": -0.13}], "agreement": {"margin": 0.03, "all methods but RPBE and ωB97M-V on a cluster and CCSD(T) on a cluster": {"on_each_member's_sign": {"agree": 3, "disagree": 0}, "on_each_pair's_order": {"agree": 2, "disagree": 0, "too_close_to_tell": 1}}, "all methods": {"on_each_member's_sign": {"agree": 3, "disagree": 0}, "on_each_pair's_order": {"agree": 2, "disagree": 0, "too_close_to_tell": 1}}, "HSE06-D3(BJ) against r²SCAN+rVV10": {"on_each_member's_sign": {"agree": 3, "disagree": 0}, "on_each_pair's_order": {"agree": 2, "disagree": 0, "too_close_to_tell": 1}, "mean_difference": -0.0833, "mean_absolute_difference_as_percent_of_the_mean_size": 33.9, "mean_absolute_difference_in_changes_between_members_as_percent_of_their_mean_size": 38.2}, "rev-vdW-DF2 against r²SCAN+rVV10": {"on_each_member's_sign": {"agree": 3, "disagree": 0}, "on_each_pair's_order": {"agree": 3, "disagree": 0}, "mean_difference": -0.0233, "mean_absolute_difference_as_percent_of_the_mean_size": 13.8, "mean_absolute_difference_in_changes_between_members_as_percent_of_their_mean_size": 16.2}, "RPBE against r²SCAN+rVV10": {"on_each_member's_sign": {"agree": 3, "disagree": 0}, "on_each_pair's_order": {"agree": 3, "disagree": 0}, "mean_difference": 0.04, "mean_absolute_difference_as_percent_of_the_mean_size": 34.9, "mean_absolute_difference_in_changes_between_members_as_percent_of_their_mean_size": 41.2}, "ωB97M-V on a cluster against r²SCAN+rVV10": {"on_each_member's_sign": {"agree": 3, "disagree": 0}, "on_each_pair's_order": {"agree": 3, "disagree": 0}, "mean_difference": -0.0267, "mean_absolute_difference_as_percent_of_the_mean_size": 12.8, "mean_absolute_difference_in_changes_between_members_as_percent_of_their_mean_size": 16.2}}}]}